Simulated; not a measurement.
{"formula": "BaAgAsS4", "space_group": "I-4", "property": "effective masses", "method": {"name": "r²SCAN+rVV10 without spin–orbit coupling or phonons, as the bare bands' conductivity masses, averaged over each edge's carriers at 300 K", "program": "The DFT code and BoltzTraP2 26.3.1", "known_error": "In our tests against HSE06 with spin–orbit coupling, r²SCAN's mean masses were 8% off for the electrons of 12 semiconductors and 13% off for the holes of nine, which were mostly too light."}, "notes": ["A carrier's mass is the harmonic mean over directions.", "The distance to the next band is the least at one k-point, among the states within 0.1 eV of the edge.", "Coordinates of k are in the reciprocal axes of the conventional cell.", "The remaining notes are on the crystal's structure and ground state.", "r²SCAN+rVV10 puts Cu's and Ag's filled d levels too high, so such a compound's gap is typically 0.6 to 1.1 eV too narrow, and can close."], "values": {"electron_mass_mₑ": 2.7, "electron_masses_by_direction_mₑ": {"in the ab plane": 2.7, "along c": 2.7}, "electron_density_of_states_mass_mₑ": 6.0, "effective_density_of_conduction_states_at_300_K_per_cm3": 3.7e+20, "conduction_bottom_at": "near k = (0.75, 0.08, 0)", "distance_to_the_next_conduction_band_eV": 1.24, "hole_mass_mₑ": 2.7, "hole_masses_by_direction_mₑ": {"in the ab plane": 2.9, "along c": 2.3}, "hole_density_of_states_mass_mₑ": 3.1, "effective_density_of_valence_states_at_300_K_per_cm3": 1.4e+20, "valence_top_at": "Γ", "distance_to_the_next_valence_band_eV": 0.56}, "structure": {"cell": {"a": 7.256, "c": 7.755}, "sites": [["Ag", "2a", 0, 0, 0], ["Ba", "2b", 0, 0, 0.5], ["As", "2c", 0, 0.5, 0.25], ["S", "8g", 0.1526, 0.2802, 0.121]], "relaxed_in": "r²SCAN+rVV10", "starting_structure": "a calculated one from the Alexandria database"}, "ground_state": {"method": "r²SCAN+rVV10", "program": "dft", "energy_above_hull_meV_per_atom": 133, "magnetic_order": "none"}, "run_times": {"this_property": ["r²SCAN+rVV10 single point with band energies, 2 runs (7 atoms, 4×4×4 k-mesh): 8 s (bands at 1 k-point) and 15 s (bands at 42 k-points) on 4 vCPUs (AMD EPYC).", "r²SCAN+rVV10 single point with band energies, 4 runs (7 atoms, 4×4×4 k-mesh): from 11 s (bands at 271 k-points) to 16 s (bands at 320 k-points) on 16 vCPUs (AMD EPYC), summing to 55 s.", "BoltzTraP2, band interpolation and Boltzmann transport (7 atoms, 2 bands, 531 irreducible k-points): 4 s on 4 vCPUs (AMD EPYC).", "Together these used 16 vCPU-minutes."]}}